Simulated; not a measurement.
{"formula": "LaPdAgZn", "space_group": "R3m", "property": "Bader charges", "method": {"name": "r²SCAN, with Bader's analysis of the density", "program": "our DFT code", "known_error": "In our tests on over 100 crystals, our DFT code's and VASP's mean charges of an element differed by 0.01 e in the median, and by about 0.3 e at most, in perchlorates, where our DFT code's match a calculation with all the electrons."}, "notes": ["A Bader charge is not an oxidation state: in a salt it's usually smaller, and in an alloy it also counts how the atoms share the space.", "Our own script averages the atoms' charges, and gives any maximum of the density on a bond between two like atoms of a non-metal or metalloid to those atoms.", "Electrons between the atoms, as in an electride, count as an atom's unless the density has a maximum there."], "values": {"mean_charges_e": {"La": 1.53, "Pd": -0.99, "Ag": -0.64, "Zn": 0.1}, "mean_basin_volumes_Å3": {"La": 23.1, "Pd": 23.5, "Ag": 23.2, "Zn": 16.7}}, "structure": {"cell": {"a": 4.499, "c": 14.798}, "sites": [["La", "3a", 0, 0, 0], ["Pd", "3a", 0, 0, 0.2106], ["Ag", "3a", 0, 0, 0.7919], ["Zn", "3a", 0, 0, 0.5169]], "relaxed_in": "r²SCAN", "starting_structure": "a calculated one from the Alexandria database"}, "ground_state": {"method": "r²SCAN", "program": "our DFT code", "energy_above_hull_meV_per_atom": 63, "magnetic_order": "none"}, "run_times": {"this_property": ["Our DFT code, r²SCAN single point with Bader charges (4 atoms, 2,700 k-points): 92 s on 4 vCPUs (Intel Xeon)."]}}